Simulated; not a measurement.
{"step": "Al(CH3CH(CH2)CH3)* → Al* + CH3CH(CH2)CH3*", "abbreviations": {"CH3CH(CH2)CH3": "isobutyl, C4H9"}, "face": "Al₃Sc(111)", "about": "Part of a network of reactions for the thermal atomic layer deposition of Al3Sc on itself. The slab was cut from the crystal at rev-vdW-DF2's lattice (a = 4.094 Å), and is 7.3 Å thick, with its lowest 50% of atoms held and Al and Sc outermost. In rev-vdW-DF2 it had the lowest surface energy of 9 endings of 5 low-index faces that aren't polar, each in its smallest cell, at chemical potentials midway between those of the film's equilibria with its two neighbouring solids. In rev-vdW-DF2's tests of this slab with Cl, CO and an adatom, a finer k-mesh than the energies' moved an energy of adsorption by up to 0.03 eV (2.3%), a wider cell (where the site was the same) by 0.04 eV (2.8%), and more held layers by 0.11 eV (7.6%), where the percentages are of those energies' mean size.", "method": "Plane-wave PAW DFT in our DFT code. rev-vdW-DF2 made the structures and vibrations, from starts that learned potentials proposed, and r²SCAN+rVV10, optB88-vdW and RPBE are single points on those structures. optB88-vdW is close kin to rev-vdW-DF2, so their agreement shows little, and RPBE has no dispersion, so it binds large fragments too weakly. A star marks what is adsorbed. Each fragment is alone in its cell on a clean face, where a film that grows is crowded and rough. Energies are electronic, with no zero-point energy unless they say so. The slab is Al48Sc16, with its lowest 32 atoms held, in a cell of 1.16 nm² by 27.5 Å, with a dipole correction. Its k-mesh is 2×2 shifted for structures and 3×3 shifted for energies, which are extrapolated from a Gaussian smearing of 0.2 eV. Each energy had a search for lower electronic states. rev-vdW-DF2's also tested for a magnet, and the other methods have spin only where it found one. Wavenumbers are with the slab held still, so by the reduced mass the stretch of a bond to one of its atoms is too low, by up to about half where that atom is much the lighter. Reactants and products are each at their lowest found, and apart, from runs that aren't among those timed here. Atoms count as bonded within 1.22 times the sum of their covalent radii plus 0.1 Å, and hollows of different stacking aren't told apart.", "search": "The learned potential PET-MAD began 18 scans and 40 guesses with the bonds half made, and refined the lowest, which it also tried at 24 other places. Another learned potential climbed from 32 copies of the lowest tops. DFT tried 3 of the lowest paths, and a lower one may exist. Moves between sites and conformers are taken to be faster than the step. One calculator jumped between all these structures, which is the likely cause of any warning on its trajectory's energy.", "known_errors": ["Against 15 barriers of small molecules on Ru, Rh, Ir and NiAl, derived from measurements (three are those of functionals that match molecular beams, one of them RPBE), the mean absolute error was 0.41 eV (46% of the mean size) in rev-vdW-DF2, 0.50 (55%) in r²SCAN+rVV10, 0.35 (39%) in optB88-vdW and 0.16 (18%) in RPBE. On average rev-vdW-DF2 put the 7 from the gas 0.56 eV (77%) too low, the 5 splittings on the surface 0.29 eV (31%) too low and the 3 recombinations 0.28 eV (22%) too high. In rev-vdW-DF2, 29 differences between them of over 0.2 eV (0.87 on average) were 58% off, and 86% had the right sign. So rev-vdW-DF2 missed our pass mark (0.2 eV and 25%, with differences under 50% off and 85% right in sign). RPBE met it. Trends between faces are barely tested. No measured case had a halogen, a precursor or a large ligand, or was on Mo or a silicide.", "In all 26 whole reactions that were checked against tabulated enthalpies (of metal halides, carbonyls and RuO₄), all four methods put the way from the gaseous precursor to the film too far uphill, by a mean 1.6 to 1.9 eV a molecule (47% to 57% of the mean size). Their spread doesn't show this error, and how it's shared among the steps is unknown.", "A random 162 steps were searched again on PET-MAD alone, about three times as hard and from another seed. In rev-vdW-DF2 its top was over 0.1 eV lower (about 14% of a typical barrier) in 24, and that much higher in 11. Only 10 of the lower ones were converged saddles that lead to the products, and those were at most 0.5 eV lower.", "As a test of the program alone, VASP made r²SCAN+rVV10 single points on the same structures for 1099 steps of smaller fragments without spin. Its barriers differed from our DFT code's by a mean 0.004 eV (0.6% of their mean size), and by at most 0.03."], "outcome": "The top is a saddle that was converged on DFT's forces, with a negative curvature along its mode. DFT relaxations from its two sides gave the structures before and after it. Those could stop at 0.05 eV/Å, so either may be a shelf and no true minimum.", "top_above_the_reactants_eV": {"rev-vdW-DF2": 1.19, "r²SCAN+rVV10": 1.37, "optB88-vdW": 1.19, "RPBE": 1.35, "range": "0.18 eV, 14% of their mean size (0.18 eV without RPBE)"}, "reaction_energy_eV": {"rev-vdW-DF2": 0.27, "r²SCAN+rVV10": 0.3, "optB88-vdW": 0.32, "RPBE": 0.59, "range": "0.32 eV, 86% of their mean size (0.05 eV without RPBE)", "signs": "agree"}, "rates": {"about": "By transition-state theory, at kT/h over the highest in free energy of the top and the two sides, with no tunnelling, diffusion or count of equivalent paths. Where two fragments meet, a constant is per site, and is to be multiplied by both coverages. The adsorbate's atoms vibrate harmonically on a rigid slab, with imaginary modes and those under 50 cm⁻¹ raised to that, which understates the entropy of what is loosely bound.", "°C": [200, 300, 400], "forward": {"rev-vdW-DF2_zero_point_change_to_the_top_eV": -0.07, "rev-vdW-DF2_prefactor_over_the_top_at_300_°C_per_s": "6.6e+12", "log10_rate_constant_per_s": {"rev-vdW-DF2": [0.8, 3.0, 4.5], "r²SCAN+rVV10": [-1.0, 1.4, 3.2], "optB88-vdW": [0.8, 2.9, 4.4], "RPBE": [-0.8, 1.6, 3.3], "range": [1.8, 1.6, 1.3], "range_without_RPBE": [1.8, 1.6, 1.3]}}, "backward": {"rev-vdW-DF2_zero_point_change_to_the_top_eV": -0.06, "rev-vdW-DF2_prefactor_over_the_top_at_300_°C_per_s": "1.7e+13", "log10_rate_constant_per_s": {"rev-vdW-DF2": [4.0, 5.6, 6.8], "r²SCAN+rVV10": [2.4, 4.4, 5.7], "optB88-vdW": [4.5, 6.0, 7.1], "RPBE": [5.7, 7.1, 8.0], "range": [3.3, 2.7, 2.3], "range_without_RPBE": [2.1, 1.6, 1.4]}}}, "in_rev-vdW-DF2": {"apart": {"Al(CH3CH(CH2)CH3)*": "Al to 3 Al", "Al*": "Al to 3 Al", "CH3CH(CH2)CH3*": "C to 1 Al and 1 Sc; C to 1 Sc; H to 1 Sc"}, "along_the_path": {"before": {"eV_against_the_top_on_the_structures_mesh": -1.2, "parting_Al1–C2_Å": 1.99, "bonded": "Al to 3 Al"}, "top": {"eV_against_the_top_on_the_structures_mesh": 0.0, "parting_Al1–C2_Å": 3.03, "bonded": "Al to 3 Al and 1 Sc; C to 1 Sc; H to 1 Sc"}, "after": {"eV_against_the_top_on_the_structures_mesh": -0.83, "parting_Al1–C2_Å": 3.93, "bonded": "Al to 3 Al; C to 1 Al and 1 Sc; H to 1 Sc"}}, "at_the_top": {"bonds_to_the_slab_Å": {"Al1–Al(s)": [2.59, 2.6, 2.7], "Al1–Sc(s)": [3.38], "C2–Sc(s)": [2.26], "H3–Sc(s)": [2.21]}, "own_bonds_Å": {"C2–C5": 1.53, "C5–C7": 1.54, "C5–C11": 1.53}, "bader_charge_e": -0.38, "bader_charges_e": {"Al1": 0.19, "C2": -0.43, "C5": 0.08, "C7": 0.02, "C11": 0.02}, "work_function_eV": {"clean": 4.43, "with_it": 4.32}, "d_band_centre_of_the_bonded_atoms_when_clean_eV": 1.95, "largest_move_of_a_slab_atom_Å": 0.4, "wavenumbers_cm-1": "77i 34 42 56 104 121 188 207 210 241 277 348 385 471 515 793 894 913 934 949 983 1110 1138 1164 1276 1287 1337 1340 1361 1426 1433 1444 1448 2597 2825 2912 2914 2918 2972 2984 2991 2992", "structure_Å": "Al1 0.00 0.00 1.67; C2 -0.10 2.93 2.45; H3 0.53 3.83 2.19; H4 0.55 2.33 3.11; C5 -1.34 3.39 3.23; H6 -2.00 3.95 2.54; C7 -0.97 4.33 4.38; H8 -1.86 4.68 4.92; H9 -0.43 5.22 4.00; H10 -0.31 3.82 5.10; C11 -2.13 2.19 3.74; H12 -1.51 1.56 4.41; H13 -3.02 2.51 4.32; H14 -2.49 1.55 2.91; Sc(s) 0.00 3.04 0.20; Al(s) 0.00 -2.07 -0.06; Al(s) -1.67 0.71 -0.18; Al(s) 1.67 0.71 -0.18"}}, "run_times": ["a search for a fragment's poses with the learned potential PET-MAD (78 atoms): 659 s on 16 vCPUs (AMD EPYC).", "a search for a step's saddles with the learned potential PET-MAD (78 atoms): 1,234 s on 16 vCPUs (AMD EPYC).", "rev-vdW-DF2 search for a saddle and its ends in our DFT code, with the learned potential PET-MAD choosing the steps, 2 runs (78 atoms): 770 to 1,245 s each on 16 vCPUs (AMD EPYC, Intel Xeon).", "rev-vdW-DF2 relaxation of a slab in our DFT code (64 atoms): 17 s on 16 vCPUs (AMD EPYC).", "rev-vdW-DF2 single point on a slab in our DFT code, with a search for lower electronic states, 3 runs (64 to 78 atoms): 16 to 161 s each on 16 vCPUs (AMD EPYC).", "r²SCAN+rVV10 single point on a slab in our DFT code, with a search for lower electronic states, 2 runs (64 to 78 atoms): 77 to 87 s each on 16 vCPUs (AMD EPYC).", "optB88-vdW single point on a slab in our DFT code, with a search for lower electronic states, 2 runs (64 to 78 atoms): 23 to 76 s each on 16 vCPUs (AMD EPYC, Intel Xeon).", "RPBE single point on a slab in our DFT code, with a search for lower electronic states, 2 runs (64 to 78 atoms): 19 to 23 s each on 16 vCPUs (AMD EPYC).", "searches for saddles and their ends with a learned potential, and not DFT (78 atoms): 9 s on one shared H100.", "rev-vdW-DF2 force constants of an adsorbate by finite differences in our DFT code, 3 runs (78 atoms): 220 to 247 s each on 16 vCPUs (AMD EPYC)."]}